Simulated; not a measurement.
{"formula": "Y6CTe2", "space_group": "P2_1/c", "property": "orbital make-up of the electronic states", "method": {"name": "r²SCAN+rVV10, with Löwdin's projections of the states", "program": "our DFT code", "known_error": "In our tests on 61 crystals, our DFT code and VASP agreed within 0.05 eV on a centre and 1 point on a share nine times in ten, but another choice of orbitals often changes a share by 10 to 60% of itself, and typically moves a centre by 0.1 eV, or by 0.3 for an early metal's d and 0.7 for a metal's p."}, "notes": ["Our DFT code projects the states on free atoms' orbitals, made orthogonal by Löwdin's method, and our own script averages over energy, so counts and shares are approximate.", "A shell's centre is the mean energy of the middle 80% of its filled states, over all its element's atoms, and its marks are the means around their 10% and 90% points. Its count includes its share of the bonds, so a formally empty shell has one too.", "Energies are from the Fermi level, and states are counted down to −17 eV. A shell may have gaps between its marks, so its centre is a mean and needn't be a level. Weight in a distant band can pull a mark far out, and the centre too.", "Densities of states are of both spins, and are converged to about 5%, except beside narrow peaks and in dips. Those at the Fermi level are averaged over about 0.1 eV, so beside a steep edge they take in its tail.", "The rest of the states lies in shells that aren't named, such as most elements' outer s, or in no orbital, as between the atoms. Most metals' empty p shells aren't projected on, so their neighbours' counts and shares take in part of that weight.", "The d shell of Y is wide enough to take in part of the neighbours' states, so its weight in the filled states and at the Fermi level can be too high.", "These states are calculated without spin–orbit coupling, which would split Te 5p."], "caution": "The crystal's structure or ground state is in some doubt; see the notes after the results.", "structure": {"cell": {"a": 6.47, "b": 7.581, "c": 11.437, "beta": 121.69}, "sites": [["Y", "4e", 0.1215, 0.0221, 0.2459], ["Y", "4e", 0.1829, 0.7035, 0.0436], ["Y", "4e", 0.3657, 0.171, 0.0376], ["C", "2a", 0, 0, 0], ["Te", "4e", 0.3282, 0.1128, 0.7501]], "relaxed_in": "r²SCAN+rVV10", "starting_structure": "a calculated one from the Alexandria database"}, "values": {"filled_shells": {"Y 4d": {"electrons_per_atom": 2.1, "centre_eV": null, "lower_mark_eV": null, "upper_mark_eV": -0.2}, "C 2p": {"electrons_per_atom": 3.3, "centre_eV": -2.4, "lower_mark_eV": -3.0, "upper_mark_eV": -1.4}, "Te 5s": {"electrons_per_atom": 1.6, "centre_eV": -12.8, "lower_mark_eV": -13.0, "upper_mark_eV": -12.2}, "Te 5p": {"electrons_per_atom": 4.3, "centre_eV": -4.64, "lower_mark_eV": null, "upper_mark_eV": -3.5}}, "states_at_the_fermi_level_per_eV_per_atom": 0.74, "mean_states_per_eV_per_atom_in_ranges_from_the_fermi_level": {"−1.5 to 0 eV": 0.73, "−0.3 to 0 eV": 0.81, "0 to 0.3 eV": 0.73, "0 to 1.5 eV": 0.7}, "shares_at_the_fermi_level_percent": {"Y 4d": 85, "C 2p": 3, "Te 5p": 2, "the rest": 11}, "states_at_the_fermi_level_per_eV_per_atom_of_its_element": {"Y 4d": 0.94, "C 2p": 0.19, "Te 5s": 0.007, "Te 5p": 0.053}}, "ground_state": {"method": "r²SCAN+rVV10", "program": "our DFT code", "energy_above_hull_meV_per_atom": 50, "magnetic_order": "ferromagnetic", "kind_of_order_is_decided_in_this_method": false}, "notes_on_the_results": {"notes": ["Part of Y 4d lies far down, among the s bands, which pull its lower mark down to −6.7 eV, and can pull its centre too, which comes out at −1.84 eV, so neither is given as a value.", "Part of Te 5p lies far down, among the s bands, which pull its lower mark down to −5.4 eV, so that isn't given as a value.", "Within 1.5 eV of the Fermi level the density of states, per eV and atom and averaged over about 0.1 eV, is highest (1.01) at −0.75 eV. Within 1.5 eV of the Fermi level it is lowest (0.089) at the lower end of that range.", "The remaining notes are on the crystal's structure and ground state.", "The magnetic order is undecided, since the lowest states are too close to rank with confidence. DFT often gives a metal weak moments that the real one lacks, so this one's may not be real."]}, "run_times": {"this_property": ["Our DFT code, r²SCAN+rVV10 single point with density of states (18 atoms, 120 k-points, 630-point k-mesh for the density of states, spin-polarised): 5.3 min on 16 vCPUs (Intel Xeon)."]}}